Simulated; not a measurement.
{"formula": "YZnGa", "space_group": "P6_3/mmc", "property": "plasma frequency and Fermi velocity", "method": {"name": "r²SCAN", "program": "The DFT code and BoltzTraP2 26.3.1", "known_error": "In our tests on 28 metals, its plasma frequencies missed the measured ones by 13% in the median and were mostly too high, most of all in the magnets Fe and FeSn, at 1.7 and 2.6 times the measured."}, "notes": ["BoltzTraP2 interpolated the bands from 135 irreducible k-points. The sums over the Fermi surface are at 300 K, without spin–orbit coupling. The plasma frequency is Drude's, unscreened. All electrons are taken to have one mean free path λ, which isn't calculated. Correlations that make electrons heavier are left out.", "The remaining notes are on the crystal's structure and ground state.", "A real form can lie above another if it is made at high pressure or temperature. DFT can also misrank two forms, as r²SCAN puts rutile above anatase, and hcp Co above bcc."], "caution": "The crystal's structure or ground state is in some doubt; see the notes after the results.", "structure": {"cell": {"a": 4.344, "c": 7.376}, "sites": [["Y", "2a", 0, 0, 0], ["Zn", "2c", "1/3", "2/3", 0.25], ["Ga", "2d", "1/3", "2/3", 0.75]], "relaxed_in": "r²SCAN", "starting_structure": "a calculated one from the Open Quantum Materials Database"}, "values": {"plasma_frequency_eV": 3.8, "rms_fermi_velocity_1e5_m_per_s": 5.47, "resistivity_times_mean_free_path_1e-16_ohm_m2": 21.2, "lowest_plasma_frequency_eV": 2.55, "highest_plasma_frequency_eV": 4.29, "resistivity_times_mean_free_path_along_best_axis_1e-16_ohm_m2": 17.9, "resistivity_times_mean_free_path_along_worst_axis_1e-16_ohm_m2": 33.1}, "ground_state": {"method": "r²SCAN", "program": "dft", "energy_above_hull_meV_per_atom": 24, "magnetic_order": "none"}, "notes_on_the_results": {"notes": ["The plasma frequency is 4.29 eV in the ab plane and 2.55 along c, with a root mean square of 3.80. On their own k-mesh, these sums have 0.37 states per eV and atom at the Fermi level.", "The resistivity times λ is 17.9 × 10⁻¹⁶ Ω m² in the ab plane and 33.1 along c, with a harmonic mean of 21.2.", "The remaining notes are on the crystal's structure and ground state.", "The crystal's relaxation began in space group Pnma with 12 atoms in the primitive cell, and ended within 0.03 Å of the higher symmetry of space group P6_3/mmc.", "The crystal lies 24 meV per atom above another structure of this formula, one built by analogy with a form of ErZnGa, in space group P6_3mc."]}, "run_times": {"this_property": ["r²SCAN single point with band energies, 2 runs (6 atoms, 486 k-points): 11 s (bands at 64 k-points) and 18 s (bands at 135 k-points) on 4 vCPUs (Intel Xeon).", "r²SCAN single point with band energies (6 atoms, 486 k-points, bands at 320 k-points): 9 s on 16 vCPUs (Intel Xeon).", "BoltzTraP2, band interpolation and Boltzmann transport, 2 runs (6 atoms, 6 bands): 10 s (135 irreducible k-points) and 14 s (64 irreducible k-points) on 4 vCPUs.", "Together these used 5.9 vCPU-minutes."]}}